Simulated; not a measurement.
{"formula": "Cs3AmF7", "space_group": "Cm", "property": "electric field gradients and quadrupole couplings", "method": {"name": "r²SCAN", "program": "dft", "known_error": "In our tests on 74 crystals, none a known magnet or with a U, 83 quadrupole couplings lay typically 10% from the measured ones, but small ones can be far off, and in four salts with nearly degenerate d orbitals Fe's Mössbauer splittings were mostly 1.6 to 3 times too large."}, "notes": ["The gradients are for atoms at rest. Vzz is the tensor's principal value of largest size. A coupling is the size of eQVzz/h, for the isotope's tabulated quadrupole moment Q (Stone, IAEA, INDC(NDS)-0833, 2021). A site's number counts its element's sites in the structure's order.", "Spin–orbit coupling is left out, which can move the gradients at and beside Am. In our tests it moved some heavy elements' by next to nothing, and Bi's in Bi₂Se₃ by over half.", "The gradients are those of the magnetic state, whose order, uneven filling of the orbitals or slight distortion can give a site a gradient or an asymmetry that the structure's symmetry forbids. Where it makes a site's atoms differ, the largest is given. An NQR line leaves out the hyperfine field of that order, which would split it.", "The remaining notes are on the crystal's structure and ground state.", "Nearly all the compounds of Am from which the hull is built are copies of like elements' compounds, so a missing competing phase is likelier than usual.", "A partly filled 5f shell has several states in r²SCAN, and a calculation can end in one that is up to 0.1 eV per atom above the lowest, with another gap and another ranking of the magnetic orders. In our tests against measurement, r²SCAN bound trivalent americium too weakly, by about 0.8 eV for each Am atom, and tetravalent by 0.4. So it can make americium divalent where it really isn't.", "r²SCAN puts the filled 5f levels of americium too high and the empty ones too low, so the real gap may be much wider than r²SCAN's, as it was by 1.5 to 2 eV in our tests of three dioxides.", "With spin–orbit coupling a gap in r²SCAN is usually too narrow, so it needn't be nearer the real one than the gap without.", "r²SCAN can choose the wrong magnetic order, or give one to a crystal that really has none."], "caution": "Some of these results are doubtful; see the notes after them.", "structure": {"cell": {"a": 9.84, "b": 9.039, "c": 7.503, "beta": 129.45}, "sites": [["Cs", "2a", 0, 0, 0], ["Cs", "4b", 0.0147, 0.2656, 0.5677], ["Am", "2a", 0.5518, 0, 0.1145], ["F", "2a", 0.3779, 0, 0.1974], ["F", "2a", 0.705, 0, 1.0011], ["F", "2a", 0.8232, 0, 0.4801], ["F", "4b", 0.1196, 0.2737, 0.2722], ["F", "4b", 0.3845, 0.1597, 0.831]], "relaxed_in": "r²SCAN", "starting_structure": "a guess, made by putting other elements into another crystal's structure, with its cell estimated from like compounds, by learned potentials and a fit to DFT's volumes"}, "values": {"sites": {"Cs1": {"Vzz_1e21_V_per_m2": -6.11, "asymmetry": 0.32, "Vzz_axis": "along b", "isotope": "133Cs", "quadrupole_coupling_size_MHz": 0.507, "highest_NQR_line_MHz": 0.107}, "Cs2": {"Vzz_1e21_V_per_m2": -10.1, "asymmetry": 0.38, "Vzz_axis": "at 55° to its shortest bond (to F)", "isotope": "133Cs", "quadrupole_coupling_size_MHz": 0.841, "highest_NQR_line_MHz": 0.178}, "Am": {"Vzz_1e21_V_per_m2": null}, "F1": {"Vzz_1e21_V_per_m2": 5.35, "asymmetry": 0.32}, "F2": {"Vzz_1e21_V_per_m2": 5.43, "asymmetry": 0.11}, "F3": {"Vzz_1e21_V_per_m2": -4.72, "asymmetry": 0.75}, "F4": {"Vzz_1e21_V_per_m2": -4.61, "asymmetry": 0.99}, "F5": {"Vzz_1e21_V_per_m2": 2.49, "asymmetry": 0.62}}}, "ground_state": {"method": "r²SCAN", "program": "dft", "energy_above_hull_meV_per_atom": 9, "magnetic_order": "ferromagnetic", "kind_of_order_is_decided_in_this_method": false}, "notes_on_the_results": {"notes": ["In 10²¹ V/m², Vzz comes out as −15.3 (asymmetry 0.66) at Am. That isn't given as a value, since the f shell may be partly filled, and this calculation can't be relied on for which of its orbitals are filled.", "Where the asymmetry is near 1, Vzz's sign and axis say little.", "The remaining notes are on the crystal's structure and ground state.", "The crystal lies 9 meV per atom above another structure of this formula, one built by analogy with a form of Na₃CeF₇, in space group Cm too but with its atoms arranged differently.", "The ground state's moments on americium are the spins alone, without the orbital moments that spin–orbit coupling brings. The real moments on americium, and their order, may be quite different, or they may vanish.", "The magnetic order is undecided, since the lowest states are too close to rank with confidence."]}, "run_times": {"this_property": ["r²SCAN single point with electric field gradients (11 atoms, 150 k-points, spin-polarised): 38 s on 16 vCPUs (Intel Xeon)."]}}